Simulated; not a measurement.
{"formula": "PrAlO3", "space_group": "R-3c", "property": "the elastic constants, and the bulk, shear and Young's moduli", "method": {"name": "small strains, starting from the crystal as relaxed in SCAN", "program": "VASP 6.6.1", "run_in": "SCAN", "as_run": ["VASP strained the relaxed crystal, in SCAN."], "in_general": "The cell is strained slightly along each independent direction, its atoms are relaxed, and the elastic constants are read from the stresses, in the ground state's own method and magnetic order. The moduli are Hill's means for a dense polycrystal at 0 K. They say how a perfect crystal gives at first, and nothing of when it yields or breaks. Our DFT code, VASP or ABINIT gives the forces and stresses, and our own scripts fit the constants to them. Outside our DFT code they also relax the atoms, and they correct VASP's stress for its cutoff.", "caveats": ["Our PAW files hold the 4f electrons of Pr in the core, as those of a trivalent ion, so its 4f moments and levels are left out unless a method treats that shell by name."]}, "notes": ["VASP strained the relaxed crystal, in SCAN."], "caution": "Some of these results are doubtful; see the notes after them.", "structure": {"cell": {"a": 5.34, "c": 12.959}, "sites": [["Pr", "6a", 0, 0, 0.25], ["Al", "6b", 0, 0, 0], ["O", "18e", 0.4558, 0, 0.25]], "relaxed_in": "SCAN", "starting_structure": "a calculated one from the Materials Project"}, "values": {"bulk_modulus_in_GPa": null, "shear_modulus_in_GPa": null, "Young's_modulus_in_GPa": null}, "notes_on_the_results": {"notes": ["Stiffness: no reliable result. Two cells with opposite strains lie on average 0.12 meV per atom lower than they would if their stress were linear in the strain, so the stresses give no reliable elastic constants. That happens where the atoms are about to shift off their places, and any strain of that kind tips them.", "A linear fit to the stresses all the same gives, in GPa, C₁₁ = 392, C₁₂ = 134, C₁₃ = 99.9, C₃₃ = 437, C₄₄ = 133, C₁₄ = 29.4 (atoms relaxed under strains of about 1%, x along a and y in the plane of a and b). Hill's mean of those gives a bulk modulus of 210 GPa and a shear modulus of 134 GPa. These numbers may be far off, and don't count as results."]}, "run_times": {"this_calculation": ["The learned potential PET-OMat, finite-difference Hessian to precondition DFT's relaxation, 5 runs (10 atoms): 9 to 10 s each on 4 vCPUs (AMD EPYC), summing to 48 s.", "VASP, SCAN relaxation in a fixed cell for the elastic constants, 5 runs (10 atoms, 6×6×6 k-mesh): from 3.1 min (3 steps) to 18 min (13 steps) on 16 vCPUs (AMD EPYC), summing to 48 min.", "Together these used 13 vCPU-hours."]}}